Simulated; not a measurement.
{"formula": "RhBiSb", "space_group": "P2_1/c", "property": "Bader charges", "method": {"name": "r²SCAN, with Bader's analysis of the density", "program": "our DFT code", "known_error": "In our tests on over 100 crystals, our DFT code's and VASP's mean charges of an element differed by 0.01 e in the median, and by about 0.3 e at most, in perchlorates, where our DFT code's match a calculation with all the electrons."}, "notes": ["A Bader charge is not an oxidation state: in a salt it's usually smaller, and in an alloy it also counts how the atoms share the space.", "Our own script averages the atoms' charges, and gives any maximum of the density on a bond between two like atoms of a non-metal or metalloid to those atoms.", "Electrons between the atoms, as in an electride, count as an atom's unless the density has a maximum there.", "The values leave out spin–orbit coupling."], "caution": "The crystal's structure or ground state is in some doubt; see the notes after the results.", "structure": {"cell": {"a": 6.81, "b": 6.736, "c": 6.879, "beta": 116.98}, "sites": [["Rh", "4e", 0.2409, 0.0081, 0.2207], ["Bi", "4e", 0.1559, 0.6397, 0.3262], ["Sb", "4e", 0.3519, 0.1382, 0.6266]], "relaxed_in": "r²SCAN", "starting_structure": "a calculated one from the Open Quantum Materials Database"}, "values": {"mean_charges_e": {"Rh": -0.55, "Bi": 0.33, "Sb": 0.22}, "mean_basin_volumes_Å3": {"Rh": 19.5, "Bi": 25.8, "Sb": 25.0}}, "ground_state": {"method": "r²SCAN", "program": "our DFT code", "energy_above_hull_meV_per_atom": 29, "magnetic_order": "none"}, "notes_on_the_results": {"notes": ["The remaining notes are on the crystal's structure and ground state.", "Started from a learned potential's guess instead, DFT relaxes the crystal into another form, with space group P2_1/c and 23.51 Å³ per atom, which is 29 meV per atom lower.", "The crystal lies 29 meV per atom above another structure of this formula, one built by analogy with a form of RhSbAs, in space group P2_1/c too but with its atoms arranged differently.", "Spin–orbit coupling takes the ground state's density of states at the Fermi level from 0.13 to 0.10 per eV per atom."]}, "run_times": {"this_property": ["Our DFT code, r²SCAN single point with Bader charges (12 atoms, 300 k-points): 20 s on 16 vCPUs (AMD EPYC)."]}}